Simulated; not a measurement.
{"formula": "Ti8GaGe2", "space_group": "C2/m", "property": "Bader charges", "method": {"name": "r²SCAN, with Bader's analysis of the density", "program": "our DFT code", "known_error": "In our tests on over 100 crystals, our DFT code's and VASP's mean charges of an element differed by 0.01 e in the median, and by about 0.3 e at most, in perchlorates, where our DFT code's match a calculation with all the electrons."}, "notes": ["Sites are numbered by element in the order of the structure's list, and are given only where an element's atoms differ by 0.05 e or more.", "A Bader charge is not an oxidation state: in a salt it's usually smaller, and in an alloy it also counts how the atoms share the space.", "Our own script averages the atoms' charges, and gives any maximum of the density on a bond between two like atoms of a non-metal or metalloid to those atoms.", "Electrons between the atoms, as in an electride, count as an atom's unless the density has a maximum there.", "The remaining notes are on the crystal's structure and ground state.", "r²SCAN can give a metal moments that are too large, or that the real one lacks, and can choose the wrong order."], "structure": {"cell": {"a": 14.525, "b": 4.006, "c": 6.839, "beta": 114.15}, "sites": [["Ti", "4i", 0.0885, 0, 0.4509], ["Ti", "4i", 0.1763, 0, 0.9166], ["Ti", "4i", 0.3401, 0, 0.7618], ["Ti", "4i", 0.4605, 0, 0.2404], ["Ga", "2a", 0, 0, 0], ["Ge", "4i", 0.2955, 0, 0.3334]], "relaxed_in": "r²SCAN", "starting_structure": "a calculated one from the Alexandria database"}, "values": {"mean_charges_e": {"Ti": 0.66, "Ga": -1.58, "Ge": -1.87}, "charges_of_unlike_sites_e": {"Ti1": 0.56, "Ti2": 0.73, "Ti3": 0.81, "Ti4": 0.56}, "mean_basin_volumes_Å3": {"Ti": 13.8, "Ga": 23.1, "Ge": 23.9}}, "ground_state": {"method": "r²SCAN", "program": "our DFT code", "energy_above_hull_meV_per_atom": 76, "magnetic_order": "antiferromagnetic"}, "run_times": {"this_property": ["Our DFT code, r²SCAN single point with Bader charges (22 atoms, 288 k-points, spin-polarised): 4.4 min on 16 vCPUs (Intel Xeon)."]}}